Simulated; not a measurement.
{"series": "Ru adatoms on Co(0001), under strain", "what_changes": "the biaxial strain", "about": "These values are gathered from the members' own records, and the series may have further members that aren't given here. A pair of members is compared in the methods that have both. The methods disagree on it if two put it in opposite orders, each by more than any stated margin, and it's otherwise too close to tell if one is within that margin. Signs are counted likewise. A percentage is null where the mean size is within the margin. Agreement between methods doesn't show that they're right.", "quantities": [{"quantity": "barrier for hopping, in the easiest direction, in eV", "methods_and_checks": [{"for": ["3% of biaxial compression", "1.5% of biaxial compression", "1.5% of biaxial tension", "3% of biaxial tension"], "about": "Plane-wave PAW in the DFT code. Sites and paths were searched on a learned potential that was corrected to each member's first method, and were converged in every semilocal one, while any hybrid's values are single points. A barrier for hopping is the highest saddle on the lowest route that was found from the adatom's lowest site to a copy of it, less that site's energy. On flat faces, mostly of metals, r²SCAN+rVV10's barriers have a median error of 26% against 87 measurements, which misses our mark of 20%. No strained, capped, alloyed or partly covered metal was among them."}, {"for": ["no strain"], "about": "Plane-wave PAW in the DFT code. Sites and paths were searched on a learned potential that was corrected to each member's first method, and were converged in every semilocal one, while any hybrid's values are single points. A barrier for hopping is the highest saddle on the lowest route that was found from the adatom's lowest site to a copy of it, less that site's energy. On flat faces, mostly of metals, r²SCAN+rVV10's barriers have a median error of 26% against 87 measurements, which misses our mark of 20%."}], "members": [{"member": "3% of biaxial compression", "RPBE": 0.099, "r²SCAN+rVV10": 0.033}, {"member": "1.5% of biaxial compression", "RPBE": 0.111, "r²SCAN+rVV10": 0.054}, {"member": "no strain", "RPBE": 0.117, "r²SCAN+rVV10": 0.066}, {"member": "1.5% of biaxial tension", "RPBE": 0.119, "r²SCAN+rVV10": 0.072}, {"member": "3% of biaxial tension", "RPBE": 0.12, "r²SCAN+rVV10": 0.075}], "agreement": {"margin": 0.02, "r²SCAN+rVV10 against RPBE": {"on_each_member's_sign": {"agree": 5, "disagree": 0}, "on_each_pair's_order": {"agree": 1, "disagree": 0, "too_close_to_tell": 9}, "mean_difference": -0.0532, "mean_absolute_difference_as_percent_of_the_mean_size": 47.0, "mean_absolute_difference_in_changes_between_members_as_percent_of_their_mean_size": null}}}, {"quantity": "adsorption energy, in eV", "methods_and_checks": ["Plane-wave PAW in the DFT code. Sites and paths were searched on a learned potential that was corrected to each member's first method, and were converged in every semilocal one, while any hybrid's values are single points. An adsorption energy is from the clean slab and the free atom, and is negative where the atom binds. Against 26 measured adsorption energies of metal atoms, nearly all on metals, r²SCAN+rVV10's median error is 26% (0.53 eV; always guessing the measured median gives 15%), and it binds too strongly in 21. That misses our mark of 10%."], "members": [{"member": "3% of biaxial compression", "RPBE": -4.122, "r²SCAN+rVV10": -4.854}, {"member": "1.5% of biaxial compression", "RPBE": -4.162, "r²SCAN+rVV10": -4.892}, {"member": "no strain", "RPBE": -4.182, "r²SCAN+rVV10": -4.922}, {"member": "1.5% of biaxial tension", "RPBE": -4.207, "r²SCAN+rVV10": -4.945}, {"member": "3% of biaxial tension", "RPBE": -4.238, "r²SCAN+rVV10": -4.963}], "agreement": {"margin": 0.02, "r²SCAN+rVV10 against RPBE": {"on_each_member's_sign": {"agree": 5, "disagree": 0}, "on_each_pair's_order": {"agree": 8, "disagree": 0, "too_close_to_tell": 2}, "mean_difference": -0.733, "mean_absolute_difference_as_percent_of_the_mean_size": 17.5, "mean_absolute_difference_in_changes_between_members_as_percent_of_their_mean_size": 13.7}}}]}